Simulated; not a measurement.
{"material": "amorphous Al₆₇Si₁₆Ba₁₂Sr₅ oxide", "nominal_atomic_percent": {"Al": 26.85, "Ba": 4.81, "O": 59.92, "Si": 6.41, "Sr": 2.0}, "how_its_cells_were_made": "The learned potential PET-MAD-S 1.6 cooled 6 melts of about 98 atoms (starting temperature 3100 to 3700 K) at 69 to 81 K/ps, with its pressure corrected to DFT's, to 45% of their starting temperature, and then to 300 K in a few ps. VASP, in r²SCAN+rVV10 without spin, then relaxed each glass's atoms and volume at 0 K. Springs kept the hot anions from pairing. So fast a quench leaves more disorder than a real glass has, and the composition may really crystallise or unmix.", "cell": "Number 4 of 6. One cell's values scatter about the glass's.", "atoms_in_the_cell": {"Al": 28, "Ba": 5, "O": 61, "Si": 6, "Sr": 2}, "structure": {"method": "A learned potential's quench, last relaxed in r²SCAN+rVV10 by our DFT code.", "cubic_cell_side_angstrom": 11.062, "positions_angstrom": {"Al": [[7.63, 10.59, 10.88], [3.52, 3.96, 1.98], [2.52, 8.44, 10.73], [0.17, 8.16, 1.3], [1.82, 1.23, 2.37], [0.37, 0.61, 7.97], [10.87, 3.0, 9.22], [6.91, 10.16, 2.3], [0.89, 5.58, 2.5], [5.61, 6.28, 3.36], [3.68, 6.39, 9.43], [9.7, 5.84, 1.03], [1.84, 3.27, 4.46], [4.84, 3.55, 4.59], [8.94, 5.02, 9.01], [8.43, 0.15, 5.11], [10.11, 0.02, 1.65], [10.58, 3.04, 1.27], [1.45, 5.32, 10.85], [4.4, 7.16, 6.19], [0.82, 0.0, 5.03], [5.59, 7.89, 0.58], [5.74, 10.34, 6.59], [10.62, 8.91, 4.05], [10.24, 2.57, 5.97], [7.96, 2.66, 10.85], [1.38, 6.55, 4.88], [1.38, 0.22, 10.6]], "Ba": [[6.94, 2.42, 7.65], [7.91, 3.44, 3.57], [1.76, 8.56, 7.48], [4.61, 0.5, 10.52], [3.23, 9.05, 3.38]], "O": [[0.94, 9.21, 5.07], [10.53, 2.05, 7.61], [7.16, 5.03, 8.85], [8.55, 9.74, 9.74], [2.91, 7.23, 5.26], [5.02, 7.4, 2.16], [0.06, 1.49, 2.04], [10.86, 4.64, 8.39], [2.27, 9.96, 9.84], [3.31, 3.28, 5.38], [4.91, 5.2, 10.08], [1.89, 8.59, 1.24], [0.34, 3.7, 10.88], [10.38, 4.56, 2.22], [9.02, 5.54, 10.62], [2.0, 6.9, 9.95], [1.45, 0.2, 6.7], [6.7, 6.72, 11.03], [10.79, 10.14, 8.5], [1.98, 0.24, 3.75], [1.05, 1.49, 9.38], [4.22, 7.9, 10.49], [6.24, 3.56, 5.55], [1.39, 4.93, 4.12], [9.04, 3.14, 9.46], [2.29, 5.12, 1.44], [9.26, 7.8, 4.44], [4.46, 2.71, 9.0], [7.31, 8.71, 3.12], [9.32, 7.33, 1.85], [5.59, 6.54, 5.09], [4.67, 4.71, 3.16], [10.69, 9.55, 2.35], [5.24, 2.22, 3.43], [4.05, 3.16, 0.52], [4.99, 0.27, 5.26], [8.75, 1.82, 5.54], [10.01, 4.29, 5.87], [9.15, 6.16, 7.56], [3.88, 6.65, 7.76], [10.68, 10.95, 10.98], [7.24, 0.41, 3.75], [2.4, 2.84, 2.81], [0.58, 2.14, 5.01], [2.37, 0.68, 0.85], [5.29, 0.24, 7.95], [7.49, 10.26, 6.23], [0.33, 6.35, 0.86], [5.13, 8.73, 6.49], [8.96, 2.47, 1.17], [5.23, 10.76, 2.6], [10.05, 10.67, 4.64], [7.17, 1.14, 10.42], [8.39, 10.77, 1.43], [7.43, 6.09, 3.2], [2.65, 4.57, 9.72], [0.66, 7.19, 3.34], [6.83, 3.94, 0.17], [6.34, 9.57, 0.56], [0.49, 6.42, 6.38], [10.73, 8.43, 10.65]], "Si": [[10.45, 5.41, 6.96], [6.61, 5.28, 10.36], [4.01, 3.77, 10.09], [10.13, 9.71, 9.92], [8.31, 7.47, 3.13], [5.58, 0.71, 3.82]], "Sr": [[3.48, 1.57, 7.05], [7.53, 7.67, 6.34]]}}, "density": {"method": "The volume that VASP's r²SCAN+rVV10 gave after the learned potential's quench.", "known_error": "It was 4% from the measured density (root mean square) in 45 oxide glasses and dense films.", "g_per_cm3": 3.39}, "thermal_conductivity": {"method": "Calculated by the harmonic theory of Allen and Feldman, in r²SCAN+rVV10 without spin, by our plane-wave PAW DFT code. That relaxed the cell's atoms again at its volume, to 0.003 eV/Å, and found its force constants by perturbation theory, at 500 eV and Γ. They were interpolated to 4×4×4 wavevectors, with the long-ranged forces of the Born charges. A mode's diffusivity sums its couplings to the others by the heat flux, and we gave that sum's delta function a Gaussian's standard deviation of 1.3 meV, which is four spacings of the lower half of the modes. The modes have Bose–Einstein statistics, and the structure is frozen at every temperature. Anharmonicity, the long free paths of sound waves, any electrons' heat and a film's interfaces are left out.", "known_error": "It usually reads low, and it failed its check on films. For about 55 bulk oxide glasses at room temperature, it gave a median 0.8 of the measured value, and 0.65 to 1.1 for eight in ten. About a quarter of those were measured as diffusivities, which we multiplied by our own heat capacities. For 19 oxide and nitride films the median was 0.8 too, but that range was 0.5 to 1.6, and it predicted the changes between one laboratory's films no better than assuming none. In–Zn and In–Ga–Zn oxides read 0.45 to 0.75, and no oxide of Hf or Zr could be checked. Other temperatures are nearly unchecked, and the cold values can be much lower still, as Si₃N₄'s was at 100 K.", "at_300_k_w_per_m_k": 0.888, "along_x_y_and_z_at_300_k_w_per_m_k": [0.879, 0.947, 0.839], "by_temperature_w_per_m_k": {"100 K": 0.402, "150 K": 0.587, "200 K": 0.721, "250 K": 0.818, "300 K": 0.888, "400 K": 0.979, "500 K": 1.03, "600 K": 1.06}}, "dielectric_response": {"method": "Perturbation theory in r²SCAN+rVV10 by our DFT code, on a shifted 2×2×2 mesh, with the ions' part from the harmonic modes at Γ. One soft mode can dominate that part in a cell.", "known_error": "These weren't themselves checked against measurements. In 356 oxide cells both constants were a median 2% above those of a method in VASP, whose static constant erred by about 25% against measured oxides. That one was 1.6 to 1.8 times too high for five of nine films with much La or Zr, and only 0.4 to 0.6 of the four highest measured constants, those of Nb₂O₅, SrTa₂O₆, LaLuO₃ and a bismuth borate.", "electronic_dielectric_constant": 2.7, "static_dielectric_constant": 7.98, "mean_born_charges_e": {"Al": 2.64, "Ba": 2.61, "O": -1.8, "Si": 3.02, "Sr": 2.42}}, "run_times": ["r²SCAN+rVV10 relaxation, perturbation theory with a field and Allen–Feldman sums in our DFT code (102 atoms): 379 s on 16 vCPUs (AMD EPYC)."]}